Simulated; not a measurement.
{"formula": "Mg2IrIn", "space_group": "P4/mmm", "property": "Bader charges", "method": {"name": "r²SCAN, with Bader's analysis of the density", "program": "our DFT code", "known_error": "In our tests on over 100 crystals, our DFT code's and VASP's mean charges of an element differed by 0.01 e in the median, and by about 0.3 e at most, in perchlorates, where our DFT code's match a calculation with all the electrons."}, "notes": ["A Bader charge is not an oxidation state: in a salt it's usually smaller, and in an alloy it also counts how the atoms share the space.", "Our own script averages the atoms' charges, and gives any maximum of the density on a bond between two like atoms of a non-metal or metalloid to those atoms.", "Electrons between the atoms, as in an electride, count as an atom's unless the density has a maximum there.", "The values leave out spin–orbit coupling."], "caution": "The crystal's structure or ground state is in some doubt; see the notes after the results.", "structure": {"cell": {"a": 3.184, "c": 7.24}, "sites": [["Mg", "2g", 0, 0, 0.1989], ["Ir", "1c", 0.5, 0.5, 0], ["In", "1d", 0.5, 0.5, 0.5]], "relaxed_in": "r²SCAN", "starting_structure": "a calculated one from the Alexandria database"}, "values": {"mean_charges_e": {"Mg": 1.59, "Ir": -2.39, "In": -0.78}, "mean_basin_volumes_Å3": {"Mg": 5.8, "Ir": 31.1, "In": 30.7}}, "ground_state": {"method": "r²SCAN", "program": "our DFT code", "energy_above_hull_meV_per_atom": 73, "magnetic_order": "none"}, "notes_on_the_results": {"notes": ["The remaining notes are on the crystal's structure and ground state.", "The crystal lies 73 meV per atom above another structure of this formula, one from OQMD in space group P6_3/mmc."]}, "run_times": {"this_property": ["Our DFT code, r²SCAN single point with Bader charges (4 atoms, 2,890 k-points): 28 s on 4 vCPUs (Intel Xeon)."]}}